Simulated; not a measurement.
{"formula": "CsScP2Se2S5", "space_group": "C2", "property": "effective masses", "method": {"name": "r²SCAN+rVV10 without spin–orbit coupling or phonons, as the bare bands' conductivity masses, averaged over each edge's carriers at 300 K", "program": "The DFT code and BoltzTraP2 26.3.1", "known_error": "In our tests against HSE06 with spin–orbit coupling, r²SCAN's mean masses were 8% off for the electrons of 12 semiconductors and 13% off for the holes of nine, which were mostly too light."}, "notes": ["A carrier's mass is the harmonic mean over directions.", "The distance to the next band is the least at one k-point, among the states within 0.1 eV of the edge.", "A density-of-states mass gives the effective density of states at 300 K, and can lie under the conductivity mass where a band isn't parabolic.", "The remaining notes are on the crystal's structure and ground state.", "The gap in r²SCAN+rVV10 is typically 20 to 30% too narrow, by our tests."], "values": {"electron_mass_mₑ": 0.69, "electron_masses_by_direction_mₑ": {"normal to the bc plane": 0.42, "along b": 0.57, "along c": 5.2}, "electron_density_of_states_mass_mₑ": 1.1, "effective_density_of_conduction_states_at_300_K_per_cm3": 3e+19, "conduction_bottom_at": "Γ", "distance_to_the_next_conduction_band_eV": 0.42, "hole_mass_mₑ": 1.8, "hole_masses_by_direction_mₑ": {"normal to the bc plane": 1.4, "along b": 1.7, "along c": 2.5}, "hole_density_of_states_mass_mₑ": 1.5, "effective_density_of_valence_states_at_300_K_per_cm3": 4.7e+19, "valence_top_at": "Γ", "distance_to_the_next_valence_band_eV": 0.1}, "structure": {"cell": {"a": 8.818, "b": 10.096, "c": 6.654, "beta": 97.16}, "sites": [["Cs", "2a", 0, 0, 0], ["Sc", "2b", 0, 0.6124, 0.5], ["P", "4c", 0.1932, 0.2518, 0.5869], ["Se", "4c", 0.1203, 0.4193, 0.7561], ["S", "2b", 0, 0.1243, 0.5], ["S", "4c", 0.1723, 0.6344, 0.2179], ["S", "4c", 0.2005, 0.7829, 0.6602]], "relaxed_in": "r²SCAN+rVV10", "starting_structure": "a calculated one from the Open Quantum Materials Database"}, "ground_state": {"method": "r²SCAN+rVV10", "program": "dft", "energy_above_hull_meV_per_atom": 6, "magnetic_order": "none"}, "run_times": {"this_property": ["r²SCAN+rVV10 single point with band energies, 6 runs (11 atoms, 36 k-points): from 16 s (bands at 60 k-points) to 47 s (bands at 320 k-points) on 16 vCPUs (Intel Xeon), summing to 3.0 min.", "BoltzTraP2, band interpolation and Boltzmann transport (11 atoms, 5 bands, 691 irreducible k-points): 35 s on 4 vCPUs (AMD EPYC).", "Together these used 50 vCPU-minutes."]}}